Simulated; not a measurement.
{"material": "amorphous Y₀.₈Ti₀.₂O₁.₆ on GaN", "family": "amorphous insulators on GaN and silicon carbide", "design": {"channel": "GaN", "host": "Y", "guest": "Ti", "share": 0.2, "nitrogen": 0}, "what": "one cell of amorphous Y₀.₈Ti₀.₂O₁.₆", "formula": "Ti8Y32O64", "method": "Quenched from the melt with the learned potential PET-MAD, which also gave the vibrations, and relaxed with its cell in r²SCAN (our DFT code). The gap with vibrations is from one snapshot, so its difference from the gap at rest is noisy. A gap is at Γ. It passes over one filled level for every 20 anions, and up to as many empty ones that are spread over fewer than ten atoms. The optical permittivity is from r²SCAN in VASP.", "check_against_measurements": {"summary": "Barriers for holes were compared with 18 photoemission values from three groups, mostly of simple oxides on GaN. A change of insulator within one group's values was 0.63 eV off, against 1.03 eV for predicting no change, but among the metal oxides alone it was hardly better than predicting no change. Barriers for electrons failed the same check (1.6 eV off, no better than no change), and oxynitrides, the interface's own dipole and the other properties are unchecked.", "properties": {"barrier for holes": {"bar": "missed, with an error in a change of 0.63 eV, where 0.5 was allowed and predicting no change gives 1.03", "least_change_taken_as_resolved": "0.65 eV"}}, "failed": {"barrier for electrons": "an error in a change of 1.63 eV, against a bar of 0.50 and 1.60 for predicting no change"}}, "known_limit": "Against 12 measured cases on GaN and SiC, ten of this method's conduction edges were within about 0.8 eV, as often high as low. MgO's was about 3 eV too low, and that of an oxide of Al and Ti 1.5 eV too high. So a change in the barrier for electrons between insulators was no better than predicting none.", "caveats": ["By our own rule, a cell is partly crystallised if its cations' strongest Bragg peak is over half a perfect crystal's. Glassy ones have 0.15 to 0.4 of it, and some lie between.", "The hybrid's gaps of these glasses can miss those of real films by about 2 eV either way. Silica's is 9.9 eV against a measured 8.9 (Afanas'ev and Stesmans, 2000), and MgO's barriers on GaN are 2.3 eV for holes and 0.1 for electrons, against a measured 1.2 and 2.8 (Supardan and colleagues, 2019)."], "quench_ps": 13.8, "partly_crystallised": false, "density_g_cm3": 4.689, "optical_permittivity_zz": 3.903, "gap_ev": {"r2scan": 3.629, "hse06": 4.856, "dielectric_dependent_pbe0": 5.683, "dielectric_dependent_pbe0_with_vibrations": 5.431}, "cations": {"Ti": {"anions_around": 5.125, "median_bond_angstrom": 1.917}, "Y": {"anions_around": 6.344, "median_bond_angstrom": 2.288}}, "largest_force_left_ev_angstrom": 0.045, "structure_from_learned_potential": {"lattice_angstrom": [[11.448, 0.0, 0.0], [0.0, 11.448, 0.0], [0.0, 0.0, 11.448]], "sites_fractional": [["O", 0.9971, 0.3732, 0.7699], ["O", 0.6894, 0.4086, 0.2129], ["O", 0.9306, 0.1588, 0.0467], ["O", 0.0672, 0.6985, 0.2818], ["O", 0.2238, 0.8967, 0.0137], ["O", 0.9087, 0.9926, 0.3863], ["Y", 0.1971, 0.8082, 0.1948], ["Y", 0.1009, 0.5522, 0.1385], ["Y", 0.8996, 0.7547, 0.1218], ["O", 0.2423, 0.3484, 0.8489], ["Y", 0.6428, 0.3382, 0.7543], ["O", 0.9704, 0.3237, 0.5101], ["O", 0.1991, 0.3678, 0.5558], ["Y", 0.6588, 0.5023, 0.0378], ["Y", 0.5508, 0.1134, 0.5007], ["O", 0.3891, 0.2075, 0.5093], ["Y", 0.5526, 0.25, 0.2134], ["Y", 0.4586, 0.7151, 0.0393], ["O", 0.4902, 0.5381, 0.939], ["O", 0.6842, 0.1381, 0.1423], ["Ti", 0.3902, 0.8483, 0.7824], ["Y", 0.4785, 0.5908, 0.7459], ["Y", 0.3466, 0.029, 0.0783], ["O", 0.6852, 0.0389, 0.8736], ["O", 0.2165, 0.4499, 0.294], ["O", 0.6843, 0.9855, 0.5336], ["Y", 0.9221, 0.5336, 0.8987], ["O", 0.9051, 0.5585, 0.0973], ["O", 0.0855, 0.361, 0.0976], ["O", 0.9193, 0.1368, 0.623], ["Ti", 0.106, 0.4067, 0.4264], ["O", 0.6928, 0.5302, 0.7603], ["O", 0.6553, 0.7024, 0.0242], ["O", 0.6277, 0.2399, 0.3874], ["Y", 0.0967, 0.264, 0.9287], ["O", 0.5904, 0.1613, 0.6832], ["Ti", 0.175, 0.9972, 0.7286], ["O", 0.7689, 0.3722, 0.6027], ["O", 0.8134, 0.6744, 0.5847], ["Ti", 0.4378, 0.8306, 0.3477], ["O", 0.5768, 0.7602, 0.384], ["O", 0.1818, 0.1337, 0.0653], ["O", 0.5092, 0.586, 0.1822], ["Y", 0.9027, 0.3547, 0.153], ["Y", 0.5024, 0.0841, 0.841], ["Y", 0.7609, 0.0554, 0.694], ["Ti", 0.0016, 0.8691, 0.3566], ["O", 0.8573, 0.7749, 0.31], ["O", 0.8051, 0.2327, 0.7831], ["O", 0.0791, 0.6485, 0.7175], ["Y", 0.0498, 0.9889, 0.9953], ["O", 0.1576, 0.9328, 0.3557], ["Y", 0.7217, 0.8445, 0.9097], ["Y", 0.6571, 0.808, 0.5627], ["O", 0.5823, 0.5832, 0.5601], ["O", 0.3548, 0.712, 0.8656], ["O", 0.0182, 0.7896, 0.5059], ["O", 0.3166, 0.5704, 0.6383], ["O", 0.4807, 0.9008, 0.9203], ["O", 0.0913, 0.5502, 0.494], ["O", 0.443, 0.4677, 0.37], ["O", 0.4257, 0.17, 0.9838], ["Y", 0.4077, 0.3616, 0.9342], ["Ti", 0.7281, 0.5417, 0.6011], ["O", 0.465, 0.3966, 0.7245], ["O", 0.3878, 0.3768, 0.1376], ["O", 0.3206, 0.7375, 0.3892], ["Y", 0.1641, 0.4731, 0.7222], ["O", 0.7646, 0.5216, 0.4292], ["Ti", 0.3665, 0.5089, 0.2284], ["Y", 0.8494, 0.0491, 0.2024], ["O", 0.3738, 0.1394, 0.2434], ["Y", 0.7563, 0.1913, 0.9704], ["O", 0.9745, 0.4489, 0.3149], ["O", 0.8921, 0.2133, 0.2962], ["O", 0.403, 0.8585, 0.1892], ["O", 0.1523, 0.2246, 0.3679], ["Y", 0.2243, 0.2652, 0.1992], ["O", 0.4362, 0.9632, 0.4365], ["O", 0.5089, 0.7916, 0.6936], ["Y", 0.0083, 0.1357, 0.456], ["O", 0.2469, 0.8309, 0.6975], ["Y", 0.3835, 0.3918, 0.5427], ["O", 0.817, 0.3866, 0.9803], ["O", 0.8761, 0.7144, 0.8779], ["O", 0.1085, 0.5408, 0.9248], ["O", 0.0109, 0.9202, 0.1853], ["O", 0.1127, 0.1019, 0.8321], ["Y", 0.6011, 0.5713, 0.3478], ["Y", 0.2011, 0.708, 0.5465], ["Y", 0.1566, 0.7292, 0.8844], ["Y", 0.2789, 0.0796, 0.424], ["O", 0.7679, 0.8675, 0.7203], ["Ti", 0.9062, 0.2911, 0.6663], ["O", 0.1525, 0.0487, 0.5816], ["O", 0.0752, 0.7333, 0.0544], ["O", 0.0576, 0.8919, 0.8082], ["O", 0.3413, 0.0116, 0.7649], ["Y", 0.9323, 0.6246, 0.4065], ["Y", 0.9395, 0.7784, 0.6999], ["O", 0.2881, 0.6267, 0.1394], ["Y", 0.7928, 0.3367, 0.4015], ["O", 0.6007, 0.3156, 0.9386], ["O", 0.8403, 0.9201, 0.0355]]}, "structure_after_r2scan": {"lattice_angstrom": [[11.901, 0.144, -0.02], [0.144, 11.572, -0.01], [-0.02, -0.01, 10.935]], "sites_fractional": [["O", 0.9945, 0.3696, 0.7709], ["O", 0.6684, 0.4112, 0.2209], ["O", 0.929, 0.1505, 0.0507], ["O", 0.0894, 0.6963, 0.3088], ["O", 0.2273, 0.8971, 0.0184], ["O", 0.9124, 0.9929, 0.3881], ["Y", 0.2056, 0.8014, 0.2029], ["Y", 0.1053, 0.5493, 0.1432], ["Y", 0.9091, 0.7582, 0.1044], ["O", 0.2514, 0.3575, 0.8366], ["Y", 0.6438, 0.3418, 0.746], ["O", 0.9749, 0.3263, 0.5119], ["O", 0.1945, 0.3591, 0.5617], ["Y", 0.6535, 0.4984, 0.0351], ["Y", 0.5366, 0.1075, 0.4916], ["O", 0.3778, 0.196, 0.5172], ["Y", 0.5429, 0.2456, 0.1926], ["Y", 0.4585, 0.7119, 0.0388], ["O", 0.4872, 0.5383, 0.9285], ["O", 0.6857, 0.1416, 0.1456], ["Ti", 0.3869, 0.8542, 0.7793], ["Y", 0.4598, 0.597, 0.7329], ["Y", 0.3532, 0.0232, 0.0729], ["O", 0.6806, 0.043, 0.8729], ["O", 0.2255, 0.4451, 0.3021], ["O", 0.6698, 0.9814, 0.5291], ["Y", 0.9139, 0.5312, 0.9012], ["O", 0.9184, 0.5608, 0.1017], ["O", 0.0961, 0.3566, 0.0926], ["O", 0.9108, 0.1383, 0.6177], ["Ti", 0.1052, 0.4024, 0.4303], ["O", 0.7435, 0.512, 0.7735], ["O", 0.6411, 0.6945, 0.0106], ["O", 0.6061, 0.2388, 0.383], ["Y", 0.114, 0.2733, 0.9119], ["O", 0.5892, 0.1666, 0.6769], ["Ti", 0.1773, 0.9965, 0.7265], ["O", 0.766, 0.3662, 0.5911], ["O", 0.8249, 0.6729, 0.5896], ["Ti", 0.4386, 0.8252, 0.3523], ["O", 0.5755, 0.7556, 0.3884], ["O", 0.1948, 0.1367, 0.0578], ["O", 0.5035, 0.585, 0.1859], ["Y", 0.9253, 0.3461, 0.1547], ["Y", 0.5049, 0.0847, 0.8364], ["Y", 0.7552, 0.0592, 0.6858], ["Ti", 0.0024, 0.8676, 0.3564], ["O", 0.8765, 0.7723, 0.3056], ["O", 0.7978, 0.2347, 0.7812], ["O", 0.0839, 0.6659, 0.7147], ["Y", 0.0688, 0.0053, 0.0009], ["O", 0.1554, 0.9298, 0.3534], ["Y", 0.7073, 0.8473, 0.9153], ["Y", 0.66, 0.8042, 0.5678], ["O", 0.6022, 0.5898, 0.5819], ["O", 0.3535, 0.7185, 0.8637], ["O", 0.0138, 0.7972, 0.5136], ["O", 0.3053, 0.5675, 0.6346], ["O", 0.4776, 0.9064, 0.9234], ["O", 0.0843, 0.5436, 0.5095], ["O", 0.4418, 0.4738, 0.3852], ["O", 0.437, 0.1743, 0.9888], ["Y", 0.4117, 0.366, 0.9243], ["Ti", 0.7462, 0.5416, 0.6059], ["O", 0.471, 0.4019, 0.717], ["O", 0.3896, 0.3787, 0.1363], ["O", 0.3247, 0.7351, 0.3888], ["Y", 0.1492, 0.4845, 0.7144], ["O", 0.7683, 0.5219, 0.4248], ["Ti", 0.3667, 0.5092, 0.2345], ["Y", 0.8428, 0.0413, 0.202], ["O", 0.3764, 0.1355, 0.2432], ["Y", 0.7592, 0.1968, 0.9729], ["O", 0.9941, 0.4538, 0.3073], ["O", 0.8826, 0.2168, 0.3005], ["O", 0.4045, 0.8557, 0.1887], ["O", 0.1495, 0.2213, 0.3599], ["Y", 0.2371, 0.2667, 0.1964], ["O", 0.4254, 0.9574, 0.4396], ["O", 0.5056, 0.796, 0.691], ["Y", 0.0053, 0.1411, 0.4489], ["O", 0.2503, 0.837, 0.6881], ["Y", 0.3704, 0.3793, 0.5459], ["O", 0.8169, 0.3856, 0.9974], ["O", 0.8778, 0.7211, 0.8932], ["O", 0.1011, 0.5398, 0.9169], ["O", 0.0065, 0.9197, 0.1741], ["O", 0.1151, 0.1068, 0.826], ["Y", 0.596, 0.5665, 0.3557], ["Y", 0.1872, 0.7096, 0.5318], ["Y", 0.1618, 0.7307, 0.8862], ["Y", 0.2718, 0.0733, 0.4241], ["O", 0.7696, 0.8719, 0.7211], ["Ti", 0.9013, 0.2915, 0.6626], ["O", 0.1477, 0.0517, 0.5778], ["O", 0.0871, 0.7272, 0.0638], ["O", 0.0645, 0.8962, 0.8155], ["O", 0.3376, 0.0155, 0.7708], ["Y", 0.935, 0.6209, 0.4058], ["Y", 0.941, 0.7879, 0.7083], ["O", 0.2896, 0.6219, 0.1402], ["Y", 0.7606, 0.3303, 0.3865], ["O", 0.6028, 0.3224, 0.9431], ["O", 0.801, 0.9104, 0.0618]]}, "run_times": ["r²SCAN and HSE06 on the channel's crystal in our DFT code (4 atoms): 11 s on 16 vCPUs (Intel Xeon).", "melt, quench and vibrations of the glass with PET-MAD, 6 runs (104 atoms): 2,164 to 2,673 s each on 4 vCPUs (AMD EPYC).", "r²SCAN relaxation of the glass in our DFT code, 6 runs (104 atoms): 203 to 1,506 s each on 16 vCPUs (AMD EPYC, Intel Xeon).", "levels of the glass in our DFT code, once with HSE06 and twice with dielectric-dependent PBE0, 6 runs (104 atoms): 273 to 730 s each on 16 vCPUs (AMD EPYC, Intel Xeon).", "melt and quench of the insulator on the channel with PET-MAD, 10 runs (281 atoms): 1,304 to 1,877 s each on 16 vCPUs (AMD EPYC).", "r²SCAN relaxation of the stack in our DFT code, 10 runs (371 atoms): 334 to 1,432 s each on 16 vCPUs (AMD EPYC, Intel Xeon)."]}